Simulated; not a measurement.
{"formula": "Nb2O2(Se2O5)(SeO3)2", "space_group": "Pc", "property": "refractive index and optical absorption", "method": {"name": "r²SCAN by independent particles, moved to HSE06's gap, without excitons, local fields, phonons or spin–orbit coupling", "program": "dft", "known_error": "In our tests on 54 crystals with direct gaps over 1.2 eV, it missed the refractive index measured below the gap by 3% on average, while Abbe numbers were about a quarter too high, and absorption near the edge was often only half the measured."}, "notes": ["The onsets share the error of HSE06's gap. In our tests on 25 oxides of early transition metals to which it gave 2 to 4 eV, HSE06 missed the measured gap, mostly an edge of absorption, by 0.4 eV on average, and was usually too wide.", "Coordinates of k are in the reciprocal axes of the conventional cell.", "The remaining notes are on the crystal's structure and ground state.", "The gap in r²SCAN is typically 20 to 30% too narrow, by our tests."], "values": {"refractive_index_at_long_wavelengths": 2.04, "electronic_permittivity": 4.17, "refractive_index_at_589_nm": 2.11, "refractive_index_at_589_nm_by_polarisation": {"along b": 2.05, "nearly perpendicular to the ab plane": 2.11, "at 6° from a": 2.16}, "birefringence_at_long_wavelengths": 0.093, "birefringence_at_589_nm": 0.107, "abbe_number": 23, "onset_of_direct_absorption_at_1_per_μm_eV": 4.06, "onset_above_band_gap_eV": 0.34, "onset_of_direct_absorption_at_10_per_μm_eV": 4.88, "direct_absorption_at_589_nm_per_μm": 0, "efficiency_of_an_ideal_solar_cell_0.5_μm_thick_by_direct_absorption_percent": 0.0}, "structure": {"cell": {"a": 11.461, "b": 6.724, "c": 7.59, "beta": 108.95}, "sites": [["Nb", "2a", 0, 0.0043, 0], ["Nb", "2a", 0.3496, 0.4932, 0.8893], ["Se", "2a", 0.0126, 0.4442, 0.7393], ["Se", "2a", 0.336, 0.0567, 0.1524], ["Se", "2a", 0.6613, 0.4824, 0.4333], ["Se", "2a", 0.6739, 0.0709, 0.7794], ["O", "2a", 0.0034, 0.0781, 0.2282], ["O", "2a", 0.011, 0.2871, 0.5592], ["O", "2a", 0.168, 0.4784, 0.8323], ["O", "2a", 0.1828, 0.0144, 0.0538], ["O", "2a", 0.3327, 0.2156, 0.3279], ["O", "2a", 0.3552, 0.4212, 0.6647], ["O", "2a", 0.3595, 0.2133, 0.9899], ["O", "2a", 0.5305, 0.4727, 0.5034], ["O", "2a", 0.5879, 0.0995, 0.3288], ["O", "2a", 0.6775, 0.246, 0.964], ["O", "2a", 0.7669, 0.4157, 0.626], ["O", "2a", 0.8205, 0.0212, 0.3891], ["O", "2a", 0.9921, 0.287, 0.9028]], "relaxed_in": "r²SCAN", "starting_structure": "a calculated one from the Materials Project"}, "ground_state": {"method": "r²SCAN", "program": "dft", "energy_above_hull_meV_per_atom": 0, "magnetic_order": "none"}, "notes_on_the_results": {"notes": ["Every transition is moved up by 0.89 eV, which makes the least direct gap 3.73 eV, as in HSE06. That is also its band gap, to within 0.02 eV.", "The transition across r²SCAN's least direct gap, at the zone-boundary point k = (0, 0.5, 0), is forbidden or nearly so: its Kane energy 2|p|²/m is under 0.01 eV. The first transition at that point whose mean Kane energy is 1 eV or more lies 1.88 eV higher.", "Direct absorption that is under 1 per μm, but can still matter in a thick piece, begins at the least direct gap of 3.73 eV.", "Some polarisation reaches 1 per μm at 3.99 eV, and at 4.31 eV all of them do, a spread of 0.32 eV. The first polarisation lies at 5° from a and the last along c, 75° apart.", "Up to 11 eV, the mean ε₂, smoothed, has a peak of 7.0 at 5.9 eV."]}, "run_times": {"this_property": ["HSE06 single point with band energies (38 atoms, 18 k-points, bands at 6 k-points): 99 s on 16 vCPUs (AMD EPYC).", "r²SCAN single point with independent-particle optics, 2 runs (38 atoms, 36 k-points): 51 s (1 k-point for the optics, 81 empty bands) and 11 min (137 empty bands) on 16 vCPUs (AMD EPYC).", "Together these used 3.5 vCPU-hours."]}}